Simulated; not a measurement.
{"material": "A free film of antipolar orthorhombic (Pbca) ZrO2 with (100) faces, 6 layers of cations thick, at its crystal's own lattice, with 2 × (HF taken up) on each face of the cell", "series": ["A free film of antipolar orthorhombic (Pbca) ZrO2 with (100) faces, 6 layers of cations thick, at its crystal's own lattice, with both faces ended alike. What changes is the ending.", "A free film of ZrO2 with faces that come from the fluorite cube's {100}, 6 layers of cations thick, at its crystal's own lattice, with 2 × (HF taken up) on each face of the cell. What changes is the phase and its face.", "A free film of a compound in the phase antipolar orthorhombic (Pbca) with (100) faces, 6 layers of cations thick, at its crystal's own lattice, with 2 × (HF taken up) on each face of the cell. What changes is the compound.", "A free film of antipolar orthorhombic (Pbca) ZrO2 with (100) faces, 6 layers of cations thick, at its crystal's own lattice, with n × (HF taken up) on each face of the cell. What changes is the number n."], "method": "Plane-wave PAW DFT in VASP 6.6.1, with static nuclei and a 600 eV cutoff, on a neutral periodic film of Zr12O24F4H4 with 14 Å of vacuum and a dipole correction. It was cut from the crystal's r²SCAN+rVV10 structure (indexed on a cell of 10.068, 5.263 and 5.085 Å at 90.0°, 90.0° and 90.0°), with a face of 5.085 × 5.263 Å at 90.0°. Energies are on a 2×2 k-mesh that is shifted off Γ. Levels are on a 2×2 one with Γ, which can miss a band's edge, and so are HSE06's energies, as differences from r²SCAN+rVV10's. One-shot HSE06 is HSE06's energy and levels on r²SCAN+rVV10's orbitals, without self-consistency. There is no vibrational energy, substrate or electrode. The learned potential PET-MAD, with an electrostatic term of ours, relaxed 483 arrangements of a face on 1 cut of the crystal, with the inside held, and then 18 whole films. It also relaxed 1 start made from the forms that like films take at another thickness or strain, in a smaller cell or in a like compound. This film comes from such a start. With steps from PET-MAD, r²SCAN+rVV10 relaxed 2 structures, and this is the lowest that keeps the phase. The others ended +0.23 eV from it. No larger cell was searched, and no other phase unless this film or a like one fell into it. Every atom was free, with no symmetry. The other functionals' values are single points on that structure and on its crystal's. By our own marks, a film keeps its phase if at most a twentieth of its middle layers' bonds break, as few are new, and as vectors they lie within 0.35 Å of the crystal's on average. A bond that moves by over 1.2 Å counts as broken.", "known_errors": ["We have no measured energy for this sort of ending.", "The crystals' ionisation energies in HSE06, one-shot or self-consistent, against 9 from photoemission on oxides and GaN: 7% off on average (our mark is 10%), and 3 are too large in size; the changes between them are 71% off (mark 50%), and 24 of 27 go the right way. This missed our marks.", "A search with twice the effort, from another seed, found a lower form, by over 0.02 J/m², in 3 of 34 films with an ending or moved ions that keep their phase. The largest gain was 0.09 J/m², or 8% of their mean surface energy.", "The records give the forms so found, but a film with no such start may have missed as much.", "With hydrogen on the faces, the levels depend on which of several nearly tied arrangements is lowest. In 33 of our first 94 watered films with several forms, those within 0.1 eV of each other differed by over 0.5 eV in the vacuum's step, and by up to 1.9 eV, or 30% of an ionisation energy.", "In PBEsol, Quantum ESPRESSO's energies for each area differ from VASP's by 1.1% on average, in 82 of our bare films.", "On average over the 319 of our bare ZrO2 films that had both, one-shot HSE06 differs from self-consistent HSE06 by 0.2% in the energy for each area, +0.05 eV (+0.6%) in the ionisation energy and +0.12 eV (+2.4%) in the gap."], "doubts": ["Some of these results are doubtful; see the notes after them."], "thickness_at_the_crystal's_density_nm": 1.51, "r²SCAN+rVV10_phase": "Of the 44 bonds that its middle has as cut, it has broken 0, and it has made 0 new. As vectors they lie 0.02 Å from the crystal's. The coordination there is 6.8. So it keeps its phase.", "energies": {"about": "The film's energy over that of its crystal and the gases, for the area of its two faces, so it's their mean. The cell takes up 4 HF, as free molecules at 0 K.", "surface_energy_J_per_m2": {"r²SCAN+rVV10": -0.893, "r²SCAN": -0.991, "PBEsol": -0.839, "LDA": -1.072, "one-shot HSE06": -0.866, "HSE06": -0.871}, "the_compound's_usual_phase": "monoclinic (P2₁/c)", "the_film's_energy_over_that_phase's_crystal_and_the_gases_meV_per_cation": {"r²SCAN+rVV10": -227.6, "r²SCAN": -236.2, "PBEsol": -192.6, "LDA": -271.9, "one-shot HSE06": -186.7, "HSE06": -187.4}, "its_own_crystal's_part_of_that_meV_per_cation": {"r²SCAN+rVV10": 21.0, "r²SCAN": 39.8, "PBEsol": 41.0, "LDA": 26.4, "one-shot HSE06": 54.5, "HSE06": 55.1}, "coverage": "7.47 × (HF taken up) per nm²", "energy_of_the_change_from_the_bare_film_eV": {"for": "each (HF taken up)", "r²SCAN+rVV10": -2.515, "r²SCAN": -2.396, "PBEsol": -2.142, "LDA": -2.523, "one-shot HSE06": -2.189, "HSE06": -2.19, "methods_agree_on_the_sign": "yes"}}, "r²SCAN+rVV10_stress": {"about": "The film's stress beyond its crystal's, as the mean of its two faces. It's positive where a face would shrink, and x is along the cell's first axis.", "surface_stress_N_per_m": {"xx": -0.1, "yy": -0.25, "xy": 0.0}}, "levels_eV": {"the_top's_vacuum_over_the_bottom's": {"r²SCAN+rVV10": 0.0, "r²SCAN": 0.0, "PBEsol": 0.0, "LDA": 0.0, "HSE06": 0.0}, "about_the_edges": "Against the vacuum beside each face. The film's own edges are its last filled and first empty levels, wherever in the film they lie. The crystal's edges are those of the bulk, placed by the mean potential at the middle layers' cations, so they leave out surface states and confinement.", "the_film's_own_edges": {"r²SCAN+rVV10": {"top": {"ionisation_energy": 6.98, "electron_affinity": 2.62}, "bottom": {"ionisation_energy": 6.97, "electron_affinity": 2.61}, "gap": 4.36}, "one-shot HSE06": {"top": {"ionisation_energy": 7.74, "electron_affinity": 2.15}, "bottom": {"ionisation_energy": 7.74, "electron_affinity": 2.14}, "gap": 5.6}, "HSE06": {"top": {"ionisation_energy": 7.74, "electron_affinity": 2.24}, "bottom": {"ionisation_energy": 7.74, "electron_affinity": 2.24}, "gap": 5.5}}, "the_crystal's_edges": {"r²SCAN+rVV10": {"top": {"ionisation_energy": 7.08, "electron_affinity": 2.73}, "bottom": {"ionisation_energy": 7.08, "electron_affinity": 2.72}, "gap": 4.35}, "one-shot HSE06": {"top": {"ionisation_energy": 7.83, "electron_affinity": 2.26}, "bottom": {"ionisation_energy": 7.83, "electron_affinity": 2.26}, "gap": 5.57}, "HSE06": {"top": {"ionisation_energy": 7.84, "electron_affinity": 2.36}, "bottom": {"ionisation_energy": 7.83, "electron_affinity": 2.35}, "gap": 5.48}}, "change_in_the_crystal's_ionisation_energy_from_the_bare_film_as_the_faces'_mean": {"r²SCAN+rVV10": -0.69, "one-shot HSE06": -0.69, "HSE06": -0.69, "methods_agree_on_the_sign": "yes"}}, "r²SCAN+rVV10_structure": {"about": "Coordinations are Hoppe's effective ones, with their weighted bond lengths. An anion's charge is Bader's, with its hydrogens'. A face's anions are those down to 1.2 Å under its outer layer of cations.", "space_group_within_0.05_A": "Pca2_1", "its_cut_leaves_two_like_faces": true, "the_crystal": {"coordination": 6.8, "bond_A": 2.151, "bader_charge_e": 2.68, "anions": ["8 O on 3 cations at 2.12 Å, -1.33 e", "8 O on 4 cations at 2.19 Å, -1.35 e"]}, "layers_of_cations_from_the_top": {"coordination": [6.9, 6.8, 6.8, 6.8, 6.8, 6.9], "bond_A": [2.131, 2.151, 2.151, 2.151, 2.151, 2.131], "bader_charge_e": [2.75, 2.68, 2.68, 2.68, 2.68, 2.75]}, "spacings_between_them_A": [2.701, 2.339, 2.712, 2.34, 2.701], "their_changes_from_the_crystal's_percent": [-0.3, 0.6, 0.1, 0.6, -0.3], "each_face's_anions_and_any_foreign_ones_inside": {"top": ["2 F on 2 cations at 2.16 Å, -0.78 e", "2 O on 3 cations at 2.10 Å, -1.31 e", "2 OH on 2 cations at 2.15 Å, -0.65 e"], "bottom": ["2 F on 2 cations at 2.16 Å, -0.78 e", "2 O on 3 cations at 2.10 Å, -1.31 e", "2 OH on 2 cations at 2.15 Å, -0.65 e"]}, "cell_A": [[5.085, 0.0, 0.0], [0.0, 5.263, 0.0], [0.0, 0.0, 30.1]], "fractional_positions": {"H": "0.6512 0.9316 0.7674; 0.1512 0.5683 0.7673; 0.1520 0.0686 0.2327; 0.6520 0.4315 0.2326", "O": "0.5322 0.8116 0.7538; 0.0322 0.6883 0.7538; 0.8873 0.8585 0.6791; 0.3873 0.6415 0.6791; 0.3874 0.1346 0.6561; 0.8873 0.3654 0.6561; 0.0059 0.7599 0.5910; 0.5058 0.7402 0.5909; 0.5009 0.2617 0.5768; 0.0009 0.2384 0.5768; 0.1322 0.6252 0.5133; 0.6322 0.8749 0.5133; 0.6323 0.3748 0.4868; 0.1323 0.1252 0.4867; 0.0013 0.7384 0.4233; 0.5013 0.7617 0.4233; 0.5063 0.2403 0.4091; 0.0063 0.2599 0.4091; 0.8882 0.8654 0.3440; 0.3883 0.6348 0.3439; 0.3883 0.1416 0.3210; 0.8883 0.3586 0.3210; 0.5331 0.3116 0.2462; 0.0331 0.1885 0.2462", "F": "0.4426 0.2896 0.7417; 0.9426 0.2103 0.7417; 0.9439 0.7106 0.2584; 0.4439 0.7896 0.2584", "Zr": "0.7360 0.5320 0.7125; 0.2360 0.9679 0.7125; 0.7508 0.0322 0.6228; 0.2508 0.4679 0.6228; 0.7569 0.5339 0.5451; 0.2568 0.9663 0.5451; 0.2571 0.4664 0.4550; 0.7571 0.0338 0.4550; 0.2514 0.9679 0.3772; 0.7514 0.5322 0.3772; 0.2370 0.4680 0.2875; 0.7370 0.0321 0.2875"}}, "notes_on_the_results": {"doubts": ["It lies on another cut of the crystal than the one that breaks the fewest bonds, on which it ended higher or left its phase. Like films may lie on either cut, and a difference between them can be mainly due to that.", "The bare film that its change counts from lies on another cut of the crystal, so that change includes rearranging the film from one cut to the other.", "The bare film that its change counts from is only metastable, 0.33 J/m² over one that has left the phase, in r²SCAN+rVV10."]}, "run_times": ["a crystal's r²SCAN+rVV10 relaxation in VASP, with steps from PET-MAD, 2 runs (12 to 24 atoms): 274 to 554 s each on 16 vCPUs (AMD EPYC).", "a search of the faces with the learned potential PET-MAD, 5 runs (36 to 44 atoms): 185 to 404 s each on 16 vCPUs (AMD EPYC, Intel Xeon).", "a film's r²SCAN+rVV10 relaxation in VASP, with steps from PET-MAD, 6 runs (36 to 44 atoms): 351 to 1,278 s each on 16 vCPUs (AMD EPYC, Intel Xeon).", "relaxations with the learned potential PET-MAD, 8 runs (36 to 44 atoms): 25 to 71 s each on 8 vCPUs (AMD EPYC, Intel Xeon).", "a film's single points in VASP, in r²SCAN+rVV10, r²SCAN, PBEsol and the LDA, with Bader's charges by critic2, 2 runs (36 to 44 atoms): 492 to 702 s each on 16 vCPUs (AMD EPYC).", "a film's one-shot HSE06 single point in VASP, after one in r²SCAN+rVV10, 2 runs (36 to 44 atoms): 377 to 485 s each on 16 vCPUs (AMD EPYC).", "a film's HSE06 single point in VASP, after one in r²SCAN+rVV10, 2 runs (36 to 44 atoms): 2,006 to 3,636 s each on 32 vCPUs (AMD EPYC, Intel Xeon).", "a crystal's single points in VASP, in r²SCAN+rVV10, r²SCAN, PBEsol and the LDA, with Bader's charges by critic2 (24 atoms): 333 s on 8 vCPUs (AMD EPYC).", "a crystal's one-shot HSE06 single point in VASP, after one in r²SCAN+rVV10, 2 runs (24 atoms): 216 to 330 s each on 16 vCPUs (AMD EPYC).", "a crystal's HSE06 single point in VASP, after one in r²SCAN+rVV10, 3 runs (12 to 24 atoms): 1,148 to 4,087 s each on 32 vCPUs (AMD EPYC).", "a crystal's single points in VASP, in r²SCAN+rVV10, r²SCAN, PBEsol and the LDA, with Bader's charges by critic2, 2 runs (12 to 24 atoms): 179 to 523 s each on 16 vCPUs (AMD EPYC).", "a crystal's one-shot HSE06 single point in VASP, after one in r²SCAN+rVV10 (12 atoms): 197 s on 8 vCPUs (AMD EPYC).", "a molecule's r²SCAN+rVV10 relaxation in VASP, and its single points in the other functionals (2 atoms): 496 s on 16 vCPUs (AMD EPYC)."]}